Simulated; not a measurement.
{"formula": "KMnTe2", "space_group": "I-4m2", "property": "magnetocrystalline anisotropy and orbital moments", "method": {"name": "r²SCAN with spin–orbit coupling, in the projected form, by second variation, summed by tetrahedra", "program": "dft", "known_error": "On 20 ferromagnetic metals in our tests, given their measured structures and orders, it had the measured easy direction for 16 and the anisotropy constant within a factor of two for 10, but another order can reverse its sign. r²SCAN has no unique form for spins that can tilt. On 60 random magnets with small cells, in the DFT code but with smearing, older PAW data and coarser k-meshes, the spin–orbit part in its multicollinear form, which we trust less, differed from the projected form's by a median of 21%, and had the other sign for 6. In the projected form, second variation came within 10% of self-consistent runs for 56 of the 58 of those that had both."}, "notes": ["The anisotropy is for 0 K, and includes the dipolar energy. We haven't tested the orbital moments against measurements.", "The remaining notes are on the crystal's structure and ground state.", "r²SCAN+rVV10 can give a metal moments that are too large, or that the real one lacks, and can choose the wrong order."], "caution": "The crystal's structure or ground state is in some doubt; see the notes after the results.", "structure": {"cell": {"a": 4.232, "c": 14.614}, "sites": [["K", "2a", 0, 0, 0], ["Mn", "2c", 0, 0.5, 0.25], ["Te", "4e", 0, 0, 0.359]], "relaxed_in": "r²SCAN+rVV10", "starting_structure": "a calculated one from the Materials Project"}, "values": {"anisotropy_constant_MJ_per_m3": -0.82, "anisotropy_energy_meV_per_magnetic_atom": -0.67, "easy_plane_at_right_angles_to": "c", "direction_is_clear_of_the_k_point_error": true, "field_that_turns_it_out_of_the_plane_T": 5.8, "spin_magnetisation_T": 0.36, "orbital_moments_μB": {"spins along c": {"Mn": 0.054, "Te": 0.055}, "spins along a": {"Mn": 0.048, "Te": 0.061}}}, "ground_state": {"method": "r²SCAN+rVV10", "program": "dft", "energy_above_hull_meV_per_atom": 125, "magnetic_order": "ferromagnetic"}, "notes_on_the_results": {"notes": ["Spin–orbit coupling is added to the collinear state by second variation. In r²SCAN the spin moments within atomic spheres are Mn 4.12, Te −0.14 μB.", "The spins lie in the plane at right angles to c. Along c they cost 0.67 meV per magnetic atom more, so K = −0.82 MJ/m³, to within about 0.38 from the k-points and how they are summed.", "In meV per magnetic atom, the energy along a less that along c is made of −0.70 from spin–orbit coupling in second variation with smearing, +0.07 from removing the smearing and −0.04 from the dipolar fields between the atoms (without a sample's shape). Half the change in each element's spin–orbit energy is K +0.00, Mn +0.01, Te −0.66. That splits what two elements cause together equally between them, and would add up to the first part if second order were exact.", "Orbital moments are means over a site's atoms, projected on orthogonalised (Löwdin) atomic orbitals, in second variation, and positive where parallel to the atom's spin.", "As a magnet it has no easy axis, and so no magnetic hardness.", "The dipolar part is summed over the spin density of the run without spin–orbit coupling. It leaves out each atom's field on itself, taking an atom to be all the points that lie nearest to it.", "In its projected form, r²SCAN sees the spin density only along the direction that is being tested, so a tilt of the spins away from that direction has no exchange field.", "The finest k-mesh has 13,122 points. The directions' energies are summed on it by tetrahedra, which have no smearing but converge more slowly with the k-mesh. The density, the spin and orbital moments and the elements' shares have a Gaussian smearing of 0.1 eV. The PAW data and the cutoff, of 528 eV, are the defaults of the DFT code.", "The remaining notes are on the crystal's structure and ground state.", "The Mn ions lie on a symmetry axis and, by a rough count from the net moment, may have their d level partly filled, and no run started from a Jahn–Teller distortion that alternates from ion to ion. So r²SCAN+rVV10 could have missed a gap that needs such a distortion, or an order of the orbitals or charges."]}, "run_times": {"this_property": ["r²SCAN single point (4 atoms, 486 k-points, spin-polarised): 38 s on 4 vCPUs (Intel Xeon).", "NumPy and SciPy, dipolar sum over the spin density: 4 s on 4 vCPUs (Intel Xeon).", "r²SCAN single point with force-theorem magnetic anisotropy, continued from the converged state, 2 runs (4 atoms, 486 k-points, spin-polarised): 5.0 min (3,888-point k-mesh for the non-self-consistent bands) and 9.9 min (13,122-point k-mesh for the non-self-consistent bands) on 4 vCPUs (Intel Xeon).", "Together these used 62 vCPU-minutes."]}}